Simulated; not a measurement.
{"formula": "Zn(NH3)CO3", "space_group": "Pna2_1", "property": "point defect", "of": {"defect": "Al on Zn's site"}, "method": {"name": "r²SCAN+rVV10 supercell at one k-point, searched from several starting structures in PBEsol, corrected for its size, and set against HSE06's band edges", "program": "VASP 6.6.1, with our DFT code for the band edges and the permittivity, and pydefect 0.10.1 for the correction"}, "notes": ["Charges from +1 to −1 were calculated, in a supercell of 72 atoms whose images lie 9.2 Å apart. There, at one mean-value k-point, away from Γ, VASP relaxed eleven defect structures with PBEsol, and then, with r²SCAN+rVV10, the best at each charge that the defect held. A relaxation stops, often at its first step in the second functional, once it is predicted to gain under 4 meV more in the first or 8 meV in the second, and that gain is counted. One that runs out of steps may have up to 50 meV left. The size correction (after Kumagai and Oba) uses a static permittivity of 4.5 to 5.2 by axis.", "Only the nearest neighbours are listed, so longer bonds may be left out.", "The remaining notes are on the crystal's structure and ground state.", "The gap in r²SCAN+rVV10 is typically 20 to 30% too narrow, by our tests."], "caution": "Some of these results are doubtful; see the notes after them.", "structure": {"cell": {"a": 9.197, "b": 7.544, "c": 5.256}, "sites": [["Zn", "4a", 0.1426, 0.1825, 0], ["C", "4a", 0.122, 0.8616, 0.2578], ["O", "4a", 0.0148, 0.1065, 0.7241], ["O", "4a", 0.1606, 0.7188, 0.3731], ["O", "4a", 0.218, 0.9687, 0.1745], ["N", "4a", 0.0607, 0.3455, 0.2605], ["H", "4a", 0.0446, 0.6304, 0.7112], ["H", "4a", 0.0612, 0.2818, 0.4321], ["H", "4a", 0.11, 0.4654, 0.2861]], "relaxed_in": "r²SCAN+rVV10", "starting_structure": "a calculated one from the Materials Project"}, "values": {"stable_charges": null, "transition_levels": null, "formation_energy_with_fermi_level_at_valence_band_top_eV": null, "formation_energy_with_fermi_level_in_mid_gap_eV": null}, "ground_state": {"method": "r²SCAN+rVV10", "program": "our DFT code", "energy_above_hull_meV_per_atom": 3, "magnetic_order": "none"}, "notes_on_the_results": {"notes": ["The band edges are HSE06's, by our DFT code, 5.8 eV apart. Aligned by the mean electrostatic potential, HSE06's valence-band top lies 0.92 eV below r²SCAN+rVV10's, and its conduction-band bottom 0.55 eV above r²SCAN+rVV10's, whose gap is 4.33 eV with the supercell's settings. Unless it is said below, a deep level stays put while those edges move, so its depth changes by that edge's shift.", "The defect's levels aren't settled, since at a charge of −1 the whole cell rearranged. Started from the same rearrangement, the perfect supercell gains nothing that matters in PBEsol, so the rearrangement is the defect's own, and reaches too far for this cell.", "The study goes on without counting those runs of the defect, so none of the numbers below is settled. As the Fermi level rises through the gap, the defect's charge goes from +1 to 0. (+1/0) lies 3.96 eV above the valence-band top and 1.84 eV below the conduction-band bottom: its electron traps itself on and around one C (one with 3 O neighbours). That comes from the closed shell's own orbital, counted from the band edge, which avoids the self-interaction that spreads such a carrier. This level moves with that edge, so HSE06's shift is no part of its depth. A missing state could only deepen the donor level.", "At a charge of +1, it has 3 O at 1.76 Å and 1 N at 1.91 Å, where Zn had 3 O at 1.95 to 1.98 Å and 1 N at 1.99 Å. At a charge of 0 the defect has the trapped electron. 41% of its orbital is on one C, with 50% in all on three O nearby. The C's 3 bonds to O, of 1.27 to 1.31 Å, lengthen by between 0.05 and 0.14 Å. At one O, the angle between its two bonds closes from 126° to 118°.", "Formation energy, not settled: 1.65 eV with the Fermi level in mid-gap (−1.25 eV at the valence-band top and 2.71 eV at the conduction-band bottom), with chemical potentials, counted from the elements at 0 K, of −5.06 eV for Al and −0.94 eV for Zn, in equilibrium with elemental C, solid ZnO from the Materials Project, solid ZnCO₃ from the Materials Project, solid NH₄CH₂O₂N from the Materials Project, solid ZnAl₂O₄ from the Materials Project and solid (NH₄)₂CO₃·H₂O from OQMD. By these energies the crystal can't form from H₂, N₂ and O₂ at 1000 K and 1 bar (−0.71 eV for H, −1.03 eV for N and −1.10 eV for O), so, of the growths that its competing phases allow, the one that needs the least of those gases is taken, whether or not it is the best. Where the energy is below zero, the defect would form until it had moved the Fermi level. These energies put the crystal 3 meV per atom above its competing phases of other formulas, which is within the functional's error, so it is taken as level with them, which narrows the chemical potentials' range or fixes them.", "At a charge of 0 the defect can capture a hole from the valence-band top, which frees 3.96 eV. Its luminescence isn't settled, since its levels aren't, so these numbers are only for information. The atoms then move, by 5.7 amu^½ Å in mass-weighted distance, and give 2.61 eV to phonons, so the emission peaks at 1.35 eV. Of that relaxation, 0.37 eV is the correction for the cell's size, mostly for the ions' polarisation beyond it. The motion and its forces are only those within the cell. By the forces that set off that motion, the phonons' mean energy is 95 meV, and so the Huang–Rhys factor is 27. That makes the band 1.17 eV wide at half its height in the cold, and 1.20 eV at 300 K. The two states' parabolas cross 0.17 eV up, which is the classical barrier to capture without light. Any error in HSE06's gap passes into these energies.", "At a charge of −1 at least one starting structure didn't settle, or rearranged the whole cell, and is left out.", "These further numbers aren't settled. Another state at a charge of −1 isn't counted, since the whole cell rearranged. If it is counted, then by r²SCAN+rVV10's own states, at +1 and −1, without the trapped one, (+1/−1) lies 1.67 eV below the conduction-band bottom."], "on_the_method": {"known_error": "Twenty donors' levels were 0.15 eV from measured ones on average, but the seven deeper than 0.1 eV were 0.4 off and the worst 1.4; formation energies were 0.5 eV off for Schottky and Frenkel pairs, nearly all in halides, and a like calculation of neutral oxygen vacancies was 0.8 eV off."}}, "run_times": {"this_property": ["Our DFT code, r²SCAN single point (36 atoms, 45 k-points): 16 s on 4 vCPUs (AMD EPYC).", "Our DFT code, r²SCAN single point (36 atoms, 120 k-points): 16 s on 16 vCPUs (AMD EPYC).", "Our DFT code, r²SCAN single point with band energies (36 atoms, 45 k-points, bands at 54 k-points): 19 s on 16 vCPUs (AMD EPYC).", "Our DFT code, r²SCAN single point with band energies (36 atoms, 45 k-points, bands at 4 k-points): 25 s on 4 vCPUs (AMD EPYC).", "Our DFT code, HSE06 single point (36 atoms, 18 k-points): 58 s on 16 vCPUs (AMD EPYC).", "Our DFT code, r²SCAN single point with band energies (36 atoms, 64 k-points, bands at 4 k-points): 11 s on 16 vCPUs (AMD EPYC).", "Our DFT code, r²SCAN DFPT Γ-point phonons, permittivity and Born charges with their ground state (36 atoms, 45 k-points, further k-points of its own for the field's response): 84 s on 16 vCPUs (AMD EPYC).", "pydefect, finite-size charge corrections, 19 runs: 2 to 5 s each on 4 vCPUs, summing to 46 s.", "Its runs, timed or not, include those on the perfect crystal, and any on an element, but not those behind its hull of competing phases."]}}